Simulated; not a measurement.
{"material": "amorphous In₈₇Zn₁₃ oxide", "nominal_atomic_percent": {"In": 35.73, "O": 58.93, "Zn": 5.34}, "how_its_cells_were_made": "The learned potential PET-MAD-S 1.6 cooled 6 melts of about 101 atoms (starting temperature 3100 to 3400 K) at 69 to 76 K/ps, with its pressure corrected to DFT's, to 45% of their starting temperature, and then to 300 K in a few ps. VASP, in r²SCAN+rVV10 without spin, then relaxed each glass's atoms and volume at 0 K. Springs kept the hot anions from pairing. So fast a quench leaves more disorder than a real glass has, and the composition may really crystallise or unmix.", "cell": "Number 6 of 6. One cell's values scatter about the glass's.", "atoms_in_the_cell": {"In": 36, "O": 59, "Zn": 5}, "structure": {"method": "A learned potential's quench, last relaxed in r²SCAN+rVV10 by our DFT code.", "cubic_cell_side_angstrom": 10.925, "positions_angstrom": {"In": [[9.78, 5.01, 6.21], [4.86, 4.5, 2.62], [6.74, 10.1, 8.82], [1.07, 10.41, 2.51], [6.8, 8.57, 6.03], [7.86, 2.42, 8.52], [8.98, 7.08, 8.66], [1.91, 3.24, 2.64], [5.53, 2.47, 0.14], [1.64, 10.37, 8.01], [9.71, 7.63, 3.78], [6.92, 0.94, 5.68], [9.6, 10.14, 6.74], [4.13, 6.72, 5.46], [5.39, 7.2, 10.84], [1.09, 7.37, 6.81], [0.79, 8.08, 10.57], [10.78, 2.05, 5.32], [10.73, 5.41, 1.21], [10.49, 3.96, 9.14], [10.08, 2.1, 1.22], [3.65, 9.93, 10.92], [4.05, 0.82, 2.65], [2.05, 1.79, 10.29], [2.94, 4.92, 10.18], [7.68, 5.04, 0.19], [6.97, 5.45, 5.04], [6.05, 5.56, 8.12], [3.95, 10.21, 5.43], [2.75, 7.05, 2.11], [4.64, 1.64, 8.17], [9.64, 10.84, 10.05], [6.17, 8.01, 2.9], [8.93, 10.81, 3.32], [8.0, 3.18, 3.16], [4.64, 3.1, 5.42]], "O": [[8.08, 8.74, 7.67], [3.26, 0.4, 9.12], [8.51, 0.39, 8.13], [0.07, 8.9, 7.66], [6.24, 1.22, 9.49], [2.6, 7.18, 4.16], [5.33, 7.47, 7.06], [3.86, 2.75, 1.87], [8.07, 1.38, 2.04], [5.38, 6.21, 3.73], [9.24, 4.0, 1.65], [0.68, 3.91, 5.64], [8.76, 1.69, 4.67], [10.51, 9.6, 3.89], [1.42, 6.15, 0.01], [9.49, 3.26, 7.43], [3.28, 2.4, 6.8], [3.24, 4.06, 4.13], [1.3, 5.26, 2.64], [6.3, 2.45, 6.93], [0.35, 0.45, 6.47], [6.21, 3.58, 4.09], [7.82, 9.98, 10.62], [1.66, 8.69, 1.43], [2.47, 0.44, 1.06], [8.06, 10.16, 5.27], [4.29, 6.22, 9.25], [5.07, 1.02, 4.56], [0.98, 3.12, 0.67], [7.03, 6.87, 1.26], [7.65, 9.41, 2.36], [5.22, 8.8, 4.62], [9.9, 7.24, 1.8], [9.8, 8.48, 10.12], [6.72, 3.95, 9.5], [2.49, 5.87, 6.62], [7.11, 6.66, 9.61], [2.81, 9.05, 6.77], [2.7, 10.73, 3.83], [7.73, 7.43, 4.46], [5.21, 0.45, 0.99], [10.67, 6.0, 7.92], [10.83, 6.66, 5.21], [5.22, 4.97, 6.26], [4.0, 5.65, 1.04], [5.15, 9.01, 9.68], [3.88, 2.99, 9.92], [10.28, 10.92, 1.29], [8.8, 4.7, 4.39], [9.56, 5.43, 10.29], [0.43, 1.84, 3.23], [2.4, 8.77, 9.49], [7.9, 5.85, 6.98], [5.61, 10.59, 6.97], [1.58, 3.69, 8.95], [4.48, 8.4, 1.47], [0.61, 0.42, 9.53], [6.49, 3.81, 1.4], [9.39, 2.26, 10.12]], "Zn": [[8.51, 8.28, 0.79], [7.01, 10.86, 1.16], [2.1, 3.95, 7.06], [3.94, 8.12, 8.31], [1.56, 5.48, 4.59]]}}, "density": {"method": "The volume that VASP's r²SCAN+rVV10 gave after the learned potential's quench.", "known_error": "It was 4% from the measured density (root mean square) in 45 oxide glasses and dense films.", "g_per_cm3": 6.88}, "thermal_conductivity": {"method": "Calculated by the harmonic theory of Allen and Feldman, in r²SCAN+rVV10 without spin, by our plane-wave PAW DFT code. That relaxed the cell's atoms again at its volume, to 0.003 eV/Å, and found its force constants by perturbation theory, at 500 eV and Γ. They were interpolated to 4×4×4 wavevectors, with the long-ranged forces of the Born charges. A mode's diffusivity sums its couplings to the others by the heat flux, and we gave that sum's delta function a Gaussian's standard deviation of 0.99 meV, which is four spacings of the lower half of the modes. The modes have Bose–Einstein statistics, and the structure is frozen at every temperature. Anharmonicity, the long free paths of sound waves, any electrons' heat and a film's interfaces are left out.", "known_error": "It usually reads low, and it failed its check on films. For about 55 bulk oxide glasses at room temperature, it gave a median 0.8 of the measured value, and 0.65 to 1.1 for eight in ten. About a quarter of those were measured as diffusivities, which we multiplied by our own heat capacities. For 19 oxide and nitride films the median was 0.8 too, but that range was 0.5 to 1.6, and it predicted the changes between one laboratory's films no better than assuming none. In–Zn and In–Ga–Zn oxides read 0.45 to 0.75, and no oxide of Hf or Zr could be checked. Other temperatures are nearly unchecked, and the cold values can be much lower still, as Si₃N₄'s was at 100 K.", "cautions": ["Some of these results are doubtful; see the notes after them."], "at_300_k_w_per_m_k": 0.833, "along_x_y_and_z_at_300_k_w_per_m_k": [0.86, 0.778, 0.861], "by_temperature_w_per_m_k": {"100 K": 0.466, "150 K": 0.616, "200 K": 0.718, "250 K": 0.786, "300 K": 0.833, "400 K": 0.888, "500 K": 0.917, "600 K": 0.934}, "notes_on_the_results": {"cautions": ["In this cell, the Bragg reflections are near or over our limit for a glass, so there may be some crystalline order."]}}, "dielectric_response": {"method": "Perturbation theory in r²SCAN+rVV10 by our DFT code, on a shifted 2×2×2 mesh, with the ions' part from the harmonic modes at Γ. One soft mode can dominate that part in a cell.", "known_error": "These weren't themselves checked against measurements. In 356 oxide cells both constants were a median 2% above those of a method in VASP, whose static constant erred by about 25% against measured oxides. That one was 1.6 to 1.8 times too high for five of nine films with much La or Zr, and only 0.4 to 0.6 of the four highest measured constants, those of Nb₂O₅, SrTa₂O₆, LaLuO₃ and a bismuth borate.", "electronic_dielectric_constant": 4.57, "static_dielectric_constant": 17.3, "mean_born_charges_e": {"In": 3.25, "O": -2.17, "Zn": 2.23}}, "run_times": ["r²SCAN+rVV10 relaxation, perturbation theory with a field and Allen–Feldman sums in our DFT code (100 atoms): 863 s on 16 vCPUs (AMD EPYC)."]}